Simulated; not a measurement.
{"formula": "C13H18N2O3Sn", "space_group": "P-1", "property": "effective masses", "method": {"name": "r²SCAN+rVV10 without spin–orbit coupling or phonons, as the bare bands' conductivity masses, averaged over each edge's carriers at 300 K", "program": "The DFT code and BoltzTraP2 26.3.1"}, "notes": ["A carrier's mass is the harmonic mean over directions.", "The distance to the next band is the least at one k-point, among the states within 0.1 eV of the edge.", "Values are capped at 50 mₑ. A heavier mass is only rough, and the interpolation's noise can make it far too light.", "Coordinates of k are in the reciprocal axes of the conventional cell.", "The remaining notes are on the crystal's structure and ground state.", "In a crystal of molecules, the gap in r²SCAN+rVV10 was typically 35 to 45% narrower than by G₀W₀ in our tests."], "values": {"electron_mass_mₑ": 3.9, "electron_masses_by_direction_mₑ": {"at 3° from c": 1.4, "at 11° from [1−10]": 16, "at 14° from [11−1]": "over 50"}, "electron_density_of_states_mass_mₑ": 6.6, "effective_density_of_conduction_states_at_300_K_per_cm3": 4.3e+20, "conduction_bottom_at": "zone-boundary point k = (0, 0.5, 0.5)", "distance_to_the_next_conduction_band_eV": 0.07, "hole_mass_mₑ": 6.2, "hole_masses_by_direction_mₑ": {"at 6° from [011]": 3.1, "at 12° from [01−1]": 8.9, "at 7° from the normal to the bc plane": 21}, "hole_density_of_states_mass_mₑ": 6.8, "effective_density_of_valence_states_at_300_K_per_cm3": 4.5e+20, "valence_top_at": "near k = (0.31, −0.14, 0.49)", "distance_to_the_next_valence_band_eV": 0.01}, "structure": {"cell": {"a": 8.155, "b": 9.479, "c": 10.121, "alpha": 63.44, "beta": 69.72, "gamma": 76.83}, "sites": [["N", "2i", 0.1366, 0.1833, 0.502], ["N", "2i", 0.2179, 0.2203, 0.3468], ["H", "2i", 0.0205, 0.4497, 0.1246], ["H", "2i", 0.0596, 0.5394, 0.6943], ["H", "2i", 0.1066, 0.3792, 0.8573], ["H", "2i", 0.0598, 0.9755, 0.2061], ["H", "2i", 0.0781, 0.0531, 0.3722], ["H", "2i", 0.1167, 0.2545, 0.669], ["H", "2i", 0.1366, 0.6764, 0.2136], ["H", "2i", 0.1627, 0.9526, 0.9537], ["H", "2i", 0.2111, 0.677, 0.029], ["H", "2i", 0.2215, 0.8606, 0.6408], ["H", "2i", 0.257, 0.6457, 0.4385], ["H", "2i", 0.2788, 0.5991, 0.8581], ["H", "2i", 0.3265, 0.8412, 0.3457], ["H", "2i", 0.3664, 0.5828, 0.6802], ["H", "2i", 0.3574, 0.8823, 0.7317], ["H", "2i", 0.4055, 0.1054, 0.7493], ["H", "2i", 0.4491, 0.8678, 0.5526], ["H", "2i", 0.4698, 0.6753, 0.4296], ["Sn", "2i", 0.3715, 0.4353, 0.2166], ["C", "2i", -0.0049, 0.5291, 0.1827], ["C", "2i", 0.1725, 0.28, 0.5465], ["C", "2i", 0.1593, 0.6027, 0.1504], ["C", "2i", 0.1625, 0.0449, 0.1119], ["C", "2i", 0.1736, 0.1393, 0.2918], ["C", "2i", 0.2203, 0.0313, 0.9733], ["C", "2i", 0.2373, 0.1474, 0.1382], ["C", "2i", 0.3576, 0.1183, 0.8576], ["C", "2i", 0.3497, 0.8226, 0.6635], ["C", "2i", 0.3711, 0.2427, 0.0197], ["C", "2i", 0.3681, 0.7164, 0.3698], ["C", "2i", 0.3755, 0.6438, 0.7464], ["C", "2i", 0.4317, 0.2207, 0.8798], ["O", "2i", 0.2656, 0.3982, 0.4629], ["O", "2i", 0.4421, 0.3454, 0.0334], ["O", "2i", 0.4331, 0.6933, 0.2295]], "relaxed_in": "r²SCAN+rVV10", "starting_structure": "a measured one from the Crystallography Open Database"}, "ground_state": {"method": "r²SCAN+rVV10", "program": "dft", "energy_above_hull_meV_per_atom": 219, "magnetic_order": "none"}, "notes_on_the_results": {"notes": ["The conduction band comes within 0.02 eV of its bottom at a point near k = (0.31, −0.14, 0.49) too.", "Electrons, whose edge lies at the zone-boundary point k = (0, 0.5, 0.5): 1.42 mₑ at 3° from c, 15.6 at 11° from [1−10] and 160 at 14° from [11−1], with a harmonic mean of 3.87. Their band comes within 0.02 eV of that edge at a point near k = (0.31, −0.14, 0.49), where the gap counts as direct. Their density-of-states mass, with all bands and valleys, is 6.61 mₑ. At the edge's own wavevector, the next band lies 0.12 eV higher. Among the states within 0.1 eV of the edge, that vertical distance falls to about 0.07 eV.", "The remaining notes are on the crystal's structure and ground state.", "Its volume ends 8% smaller than in the measured structure from which it began. The calculation leaves out thermal and zero-point expansion."], "on_the_method": {"known_error": "We have no test on crystals of molecules or on bands as narrow as its electrons' and holes', whose masses depend strongly on the functional, and whose real carriers often hop as small polarons."}}, "run_times": {"this_property": ["r²SCAN+rVV10 single point with band energies, 6 runs (74 atoms, 18 k-points): from 9 s (bands at 1 k-point) to 1.8 min (bands at 320 k-points) on 16 vCPUs, summing to 5.0 min.", "BoltzTraP2, band interpolation and Boltzmann transport (74 atoms, 4 bands, 507 irreducible k-points): 3 s on 4 vCPUs (Intel Xeon).", "Together these used 80 vCPU-minutes."]}}